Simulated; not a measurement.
{"formula": "Na2CaFeO4", "space_group": "I-4", "property": "band gap", "method": {"name": "HSE06, without phonons or spin–orbit coupling", "program": "dft", "known_error": "In our tests on 44 magnetic insulators of 3d metals, HSE06 missed the measured gap, mostly an edge of absorption, by 0.7 eV on average, and was usually too wide."}, "notes": ["Whether the gap is direct is judged in the zone of the magnetic cell, which is 4 times as large as the crystal's primitive cell and folds its bands.", "Excitations within a partly filled d shell can absorb light far below this gap.", "The remaining notes are on the crystal's structure and ground state.", "r²SCAN+U can choose the wrong magnetic order, or give one to a crystal that really has none."], "structure": {"cell": {"a": 5.579, "c": 6.91}, "sites": [["Na", "2a", 0, 0, 0], ["Na", "2c", 0, 0.5, 0.25], ["Ca", "2b", 0, 0, 0.5], ["Fe", "2d", 0, 0.5, 0.75], ["O", "8g", 0.2109, 0.2855, 0.6573]], "relaxed_in": "r²SCAN+U (U = 2.5 eV on Fe)", "starting_structure": "a calculated one from the Alexandria database"}, "values": {"band_gap_eV": 3.14, "gap_type": "direct", "least_direct_gap_eV": 3.14, "sizes_of_the_largest_moments_within_atomic_spheres_μB": {"Fe": 3.03, "O": 0.12}}, "ground_state": {"method": "r²SCAN+U", "program": "dft", "energy_above_hull_meV_per_atom": 91, "band_gap_eV": 1.9, "magnetic_order": "antiferromagnetic"}, "run_times": {"this_property": ["HSE06 single point with band energies (32 atoms, 16 k-points, bands at 2 k-points, spin-polarised): 1.9 min on 16 vCPUs (Intel Xeon)."]}}